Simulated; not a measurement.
{"formula": "Sr3Ca", "space_group": "Pm-3m", "property": "relaxed structure and formation energy", "method": {"name": "r²SCAN", "program": "dft", "known_error": "On alloys and other crystals with few anions or none in our tests, it missed measured formation enthalpies by 0.05 eV per atom and volumes by 1.5% on average. Its competing phases and elements may have used any of our builds. Put on one zero, their energies agreed within 0.13 meV per atom in nine of ten, but about one magnetic run in fifty ended in another state."}, "notes": ["A learned potential took the relaxation's first steps, and DFT finished it. No distortion of lower symmetry was looked for, except any that an order of spins or orbitals brings, so the crystal may be unstable against one.", "The hull is built from a list of measured and predicted phases of these elements, in the same method. Most of those were relaxed by a learned potential and then loosely by DFT, which in a few left the potential's cell as it was.", "The states at the Fermi level are averaged over about 0.1 eV.", "The formation energy is relative to fcc Sr (ferromagnetic in r²SCAN, unlike the real metal; the moments lower that metal by about 8 meV per Sr atom) and fcc Ca.", "The relaxed crystal is itself among the listed phases, one from the Materials Project."], "caution": "Some of these results are doubtful; see the notes after them.", "values": {"formation_energy_eV_per_atom": 0.014, "energy_above_hull_meV_per_atom": 21, "cohesive_energy_eV_per_atom": 1.85, "band_gap_eV": 0.0, "states_at_fermi_level_per_eV_per_atom": 0.81, "unenhanced_sommerfeld_coefficient_mJ_per_K2_per_mol_of_atoms": 1.9, "density_g_per_cm3": 2.36, "volume_Å3_per_atom": 53.22, "magnetic_order": "ferromagnetic", "kind_of_order_is_decided_in_this_method": false, "net_moment_μB_per_formula_unit": 0.76, "dimensions_of_bonding": 3, "is_polar": false, "nearest_neighbours_Å": {"Sr–Ca": 4.22, "Sr–Sr": 4.22}, "neighbours": {"Sr": "8 Sr at 4.22 Å and 4 Ca at 4.22 Å [cuboctahedron]", "Ca": "12 Sr at 4.22 Å [cuboctahedron]"}, "lowest_mixture_of_other_formulas": [{"formula": "Sr2Ca", "space_group": "P-3m1", "share_of_atoms": 0.75, "formation_energy_eV_per_atom": -0.01, "structure_is_from": "our own calculations"}, {"formula": "Sr", "share_of_atoms": 0.25}], "energy_above_that_mixture_meV_per_atom": 21}, "structure": {"cell": {"a": 5.971}, "sites": [["Sr", "3c", 0, 0.5, 0.5], ["Ca", "1a", 0, 0, 0]], "relaxed_in": "r²SCAN", "before_relaxation": {"source": "a calculated one from the Alexandria database", "space_group": "Pm-3m", "cell": {"a": 5.903}, "sites": [["Sr", "3c", 0, 0.5, 0.5], ["Ca", "1a", 0, 0, 0]]}}, "notes_on_the_results": {"notes": ["Another structure of this formula, one from the Materials Project in space group I4/mmm, lies 1 meV per atom above the crystal, which counts as a tie, and has nearly the same volume.", "The magnetic order is undecided, since no order with opposed spins was tried. DFT often gives a metal weak moments that the real one lacks, so this one's may not be real."]}, "run_times": {"relaxation_and_ground_state": ["The learned potential PET-MAD, first guess at the structure, which DFT may not use (4 atoms): 16 s on 4 vCPUs (AMD EPYC).", "r²SCAN single point, 4 runs (4 atoms): from 4 s (256 k-points, light settings) to 30 s (256 k-points, spin-polarised, light settings) on 4 vCPUs (Intel Xeon), summing to 74 s.", "r²SCAN relaxation (4 atoms, 256 k-points, spin-polarised, 4 steps): 36 s on 4 vCPUs (Intel Xeon).", "r²SCAN relaxation, 2 runs (4 atoms, 11×11×11 k-mesh, 4 steps): 4 s and 22 s (spin-polarised) on 16 vCPUs.", "r²SCAN single point with band energies (4 atoms, 11×11×11 k-mesh, bands at 72 k-points, spin-polarised): 14 s on 16 vCPUs (Intel Xeon).", "Together these used 19 vCPU-minutes."]}}